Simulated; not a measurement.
{"formula": "ZnSb2O6", "space_group": "P4_2/mnm", "property": "relaxed structure and formation energy", "method": {"name": "r²SCAN", "program": "dft", "known_error": "On oxides and halides in our tests, it missed measured formation enthalpies by 0.07 eV per atom and volumes by 1% on average. Its competing phases and elements may have used any of our builds. Put on one zero, their energies agreed within 0.13 meV per atom in nine of ten, but about one magnetic run in fifty ended in another state."}, "notes": ["A learned potential took the relaxation's first steps, and DFT finished it. No distortion of lower symmetry was looked for, except any that an order of spins or orbitals brings, so the crystal may be unstable against one.", "The values with spin–orbit coupling rest on a further run, with no atom moved. All the others leave it out.", "The hull is built from a list of measured and predicted phases of these elements, in the same method. Most of those were relaxed by a learned potential and then loosely by DFT, which in a few left the potential's cell as it was.", "A label such as O1 counts that element's sites, in the structure's order.", "The formation energy is relative to hcp Zn, rhombohedral Sb and O₂ molecules.", "The gap of an oxide of Zn, Cd, In or tetravalent Sn in r²SCAN is often half the real one."], "structure": {"cell": {"a": 4.682, "c": 9.294}, "sites": [["Zn", "2a", 0, 0, 0], ["Sb", "4e", 0, 0, 0.3322], ["O", "4f", 0.3111, 0.3111, 0], ["O", "8j", 0.3007, 0.3007, 0.3267]], "relaxed_in": "r²SCAN", "before_relaxation": {"source": "a measured one from the Crystallography Open Database", "space_group": "P4_2/mnm", "cell": {"a": 4.664, "c": 9.263}, "sites": [["Zn", "2a", 0, 0, 0], ["Sb", "4e", 0, 0, 0.3322], ["O", "4f", 0.315, 0.315, 0], ["O", "8j", 0.304, 0.304, 0.325]]}}, "values": {"formation_energy_eV_per_atom": -1.604, "energy_above_hull_meV_per_atom": 0, "cohesive_energy_eV_per_atom": 4.23, "band_gap_eV": 1.65, "gap_is_direct": false, "least_direct_gap_eV": 1.67, "density_g_per_cm3": 6.6, "volume_Å3_per_atom": 11.32, "magnetic_order": "none", "formation_energy_with_spin_orbit_eV_per_atom": -1.595, "band_gap_with_spin_orbit_eV": 1.66, "least_direct_gap_with_spin_orbit_eV": 1.67, "dimensions_of_bonding": 3, "is_polar": false, "nearest_neighbours_Å": {"Sb–O": 1.98, "Zn–O": 2.06}, "neighbours": {"Zn": "6 O (2 at 2.06 and 4 at 2.08 Å) [ZnO₆ octahedron, angles 79 to 101°]", "Sb": "6 O (2 at 1.98, 2 at 1.99 and 2 at 2.00 Å) [SbO₆ octahedron, angles 77 to 100°]", "O1": "2 Sb at 2.00 Å and 1 Zn at 2.06 Å", "O2": "2 Sb at 1.98 and 1.99 Å and 1 Zn at 2.08 Å"}, "shortest_distances_of_other_pairs_Å": {"Zn–Sb": 3.09, "Sb–Sb": 3.12}, "lowest_mixture_of_other_formulas": [{"formula": "Sb2O5", "space_group": "C2/c", "share_of_atoms": 0.667, "formation_energy_eV_per_atom": -1.415}, {"formula": "Zn7Sb2O12", "space_group": "Cmme", "share_of_atoms": 0.333, "formation_energy_eV_per_atom": -1.631}], "energy_above_that_mixture_meV_per_atom": -117}, "measured": ["Measured at an unlisted temperature: a = 4.664 Å and c = 9.263 Å (Ercit et al., The Canadian Mineralogist, 2002; COD 9004697). The relaxed volume is 1.1% larger. In the measured cell, the relaxed fractional coordinates put every atom within 0.03 Å of its measured place.", "The measured optical gap is 3.38 eV, the weak onset of a forbidden direct transition, at an unstated temperature, from a Tauc plot, on a single crystal, taken here to be of the form with space group P4_2/mnm (Jackson et al., ACS Energy Letters, 2022).", "The measured Debye temperature is 539 ± 30 K, from the low-temperature heat capacity, on a polycrystal (Rebello et al., arXiv:1306.3961, 2013).", "Measured: band gap 3.31 eV (single crystal, 295 K, UV-vis absorption edge).", "Measured: band gap 3.35 eV (powder, UV-vis diffuse reflectance).", "Measured: density 6.75 g/cm³ (tetragonal, C4 type).", "Measured: density 6.635 g/cm³ (ordoñezite).", "Measured: volume 11.19 Å³/atom (diffraction)."], "notes_on_the_results": {"notes": ["Through its 6 O, Zn shares edges with 2 Sb, and corners with 8 Sb. Through its 6 O, Sb shares edges with 1 Zn and 1 Sb, and corners with 4 Zn and 4 Sb (Sb–O–Sb 133°).", "Learned potentials relaxed some other structures of this formula and put them higher, and DFT didn't calculate them. The nearest are in space groups P-31m and Pmn2_1, and are estimated to lie about 75 and 125 meV per atom higher.", "The relaxed crystal is itself among the listed phases, one from the Materials Project, and the Materials Project or the COD lists a sample in its space group.", "No moments survive from a start with parallel spins.", "The band gap is indirect, from a point near k = (0.43, 0, 0) to Γ. The least direct gap lies at Γ. Here k is in the reciprocal axes of the conventional cell."]}, "run_times": {"relaxation_and_ground_state": ["r²SCAN single point, 3 runs (18 atoms): from 5 s (36 k-points) to 18 s (192 k-points) on 4 vCPUs (AMD EPYC), summing to 41 s.", "r²SCAN relaxation (18 atoms, 75 k-points, 6 steps): 8 s on 4 vCPUs (AMD EPYC).", "r²SCAN single point with band energies (18 atoms, 75 k-points, bands at 58 k-points): 6 s on 16 vCPUs (AMD EPYC).", "r²SCAN single point with band energies (18 atoms, 75 k-points, bands at 15 k-points): 7 s on 4 vCPUs (AMD EPYC).", "r²SCAN+SOC single point with band energies (18 atoms, 36 k-points, bands at 10 k-points): 6 s on 16 vCPUs (AMD EPYC).", "Together these used 6.9 vCPU-minutes."]}}